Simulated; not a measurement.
{"material": "amorphous Ga₀.₈Ti₀.₂O₁.₆ on GaN", "family": "amorphous insulators on GaN and silicon carbide", "design": {"channel": "GaN", "host": "Ga", "guest": "Ti", "share": 0.2, "nitrogen": 0}, "what": "band alignment of amorphous Ga₀.₈Ti₀.₂O₁.₆ on GaN(0001)", "method": "The line-up is the mean of 10 stacks in r²SCAN, and the insulator's edges are the median of 6 vibrating cells in dielectric-dependent PBE0. All were quenched with the learned potential PET-MAD. The channel's edges are HSE06's, with spin–orbit coupling. The code is our DFT code, but for the channel's lattice and spin–orbit shift and the permittivity, which are VASP's. The interfaces are abrupt, with no interlayer. A stack has a gap if r²SCAN gives it over 0.3 eV at its one k-point. The others are averaged in, and the barriers are unsound if they are the majority. The optical permittivity is from r²SCAN in VASP.", "check_against_measurements": {"summary": "Barriers for holes were compared with 18 photoemission values from three groups, mostly of simple oxides on GaN. A change of insulator within one group's values was 0.63 eV off, against 1.03 eV for predicting no change, but among the metal oxides alone it was hardly better than predicting no change. Barriers for electrons failed the same check (1.6 eV off, no better than no change), and oxynitrides, the interface's own dipole and the other properties are unchecked.", "properties": {"barrier for holes": {"bar": "missed, with an error in a change of 0.63 eV, where 0.5 was allowed and predicting no change gives 1.03", "least_change_taken_as_resolved": "0.65 eV"}}, "failed": {"barrier for electrons": "an error in a change of 1.63 eV, against a bar of 0.50 and 1.60 for predicting no change"}}, "known_limit": "Against 12 measured cases on GaN and SiC, ten of this method's conduction edges were within about 0.8 eV, as often high as low. MgO's was about 3 eV too low, and that of an oxide of Al and Ti 1.5 eV too high. So a change in the barrier for electrons between insulators was no better than predicting none.", "caveats": ["By our own rule, a cell is partly crystallised if its cations' strongest Bragg peak is over half a perfect crystal's. Glassy ones have 0.15 to 0.4 of it, and some lie between.", "The hybrid's gaps of these glasses can miss those of real films by about 2 eV either way. Silica's is 9.9 eV against a measured 8.9 (Afanas'ev and Stesmans, 2000), and MgO's barriers on GaN are 2.3 eV for holes and 0.1 for electrons, against a measured 1.2 and 2.8 (Supardan and colleagues, 2019)."], "against_photoemission": "This very pair wasn't compared. In the check's Ga₂O₃ on GaN, the insulator's conduction edge over the channel's valence edge is 0.38 eV below one group's measured value, and the barrier for holes is within 0.1 eV of one group's measured value. This design may miss by another amount.", "percent_of_stacks_with_a_gap": 100.0, "channel_gap_ev": 3.154, "values": {"electron_barrier_ev": 0.896, "hole_barrier_ev": 0.962, "insulator_gap_ev": 5.012, "density_g_cm3": 4.641, "optical_permittivity": 3.67}, "standard_errors_of_sampling": {"electron_barrier_ev": 0.138, "hole_barrier_ev": 0.138, "insulator_gap_ev": 0.08, "density_g_cm3": 0.038, "optical_permittivity": 0.036}, "partly_crystallised_but_counted_with_the_rest": {"stacks": "0 of 10", "cells_of_the_glass": "0 of 6"}, "definitions": "The barrier for holes is the channel's valence edge less the insulator's, and that for electrons is the insulator's conduction edge less the channel's. By our own rule, the glass's valence edge passes over one filled level for every 20 anions, which in oxides usually puts it 0.2 to 0.7 eV under the highest, and with nitrogen can put it further. Its conduction edge passes over up to as many empty levels that are spread over fewer than ten atoms.", "run_times": ["r²SCAN and HSE06 on the channel's crystal in our DFT code (4 atoms): 11 s on 16 vCPUs (Intel Xeon).", "melt, quench and vibrations of the glass with PET-MAD, 6 runs (117 atoms): 940 to 2,335 s each on 4 vCPUs (AMD EPYC, Intel Xeon).", "r²SCAN relaxation of the glass in our DFT code, 6 runs (117 atoms): 275 to 607 s each on 16 vCPUs (Intel Xeon).", "levels of the glass in our DFT code, once with HSE06 and twice with dielectric-dependent PBE0, 6 runs (117 atoms): 354 to 518 s each on 16 vCPUs (AMD EPYC, Intel Xeon).", "melt and quench of the insulator on the channel with PET-MAD, 10 runs (307 atoms): 1,610 to 1,977 s each on 16 vCPUs (AMD EPYC).", "r²SCAN relaxation of the stack in our DFT code, 10 runs (397 atoms): 468 to 921 s each on 16 vCPUs (AMD EPYC, Intel Xeon)."]}